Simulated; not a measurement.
{"material": "amorphous Ge₁₇In₁₂Se₇₁", "family": "selector and phase-change alloys", "design": {"base": "Se", "second": "Ge", "second_percent": 17, "third": "In", "third_percent": 12, "fourth": null, "fourth_percent": 0}, "nominal_atomic_percent": {"Ge": 17.0, "In": 12.0, "Se": 71.0}, "method": "One cell of this glass, which learned potentials quenched from the melt and DFT then relaxed. One cell's values scatter about the glass's. The melts were cooled under a load, which was chosen to bring six trial glasses near their measured densities. So fast a quench leaves more disorder than a real glass has, and the composition may really crystallise or unmix. VASP then calculated the cells in r²SCAN+rVV10 at one k-point, without spin. A cell counts as relaxed if no force is over 0.15 eV/Å. A learned potential proposes how the ions follow a strain or a field, and directions in which it slides are pinned. That can leave one cell's modulus a fifth too high. The moduli are Voigt's averages, an upper bound. Neighbours are counted within 0.4 Å of the sum of their covalent radii but not across four-membered rings, and their means are over the atoms. The mean bond length averages each kind of bond's median. The formation energy is from the elements' crystals and molecules, whose runs had their own cutoff and k-meshes, with no correction. The electrons' responses are plain r²SCAN's. The spectrum is of independent electrons on a finer mesh, with the empty bands raised by HSE06's shift. Tauc's line is fitted where α is 100,000 to 400,000 per cm. The index is at 1550 nm, from that spectrum alone. The index leaves out the defects' absorption, below the Tauc gap or under 0.25 eV in r²SCAN. A nearly gapless cell's index can be a fifth from the others'.", "check_against_measurements": {"summary": "Against measurements on chalcogenide films and glasses, this method's mean error, and its root-mean-square error in a change, were: density 3% low and 4% (32 cases, and 1 with no value); Young's modulus 14% low and 20% (32 cases); index 7% high and 11% (18 cases); dielectric constant κ 4% high and 24% (8 cases, and 2 with no value); Tauc gap 22% low and 29% (27 cases). Over amorphous materials of all sorts, they were 1% high and 2% for 50 bond lengths, and 1% high and 13% for 53 coordination numbers. Between like materials the Tauc gap did no better than predicting no change. There were too few cases to judge dielectric constant κ. No formation energy or thermal conductivity was compared.", "properties": {"density": {"bar": "met", "least_change_taken_as_resolved": "10%"}, "Young's modulus": {"bar": "missed, with an error in a change of 20%, against a bar of 13% and 44% for predicting no change", "least_change_taken_as_resolved": "22%"}, "refractive index": {"bar": "missed, with an error in a change of 11%, against a bar of 3.5% and 22% for predicting no change", "least_change_taken_as_resolved": "13%"}, "mean bond length": {"bar": "missed, with an error in a change of 2.7% among films, against a bar of 2% and 22% for predicting no change", "least_change_taken_as_resolved": "4%"}, "mean coordination number": {"bar": "missed, with an error in a change of 13% (15% among films), against a bar of 10% and 69% for predicting no change", "least_change_taken_as_resolved": "17%"}}, "failed": {"Tauc gap, between like materials": "an error in a change of 29%, against a bar of 9% and 24% for predicting no change"}}, "atoms_in_the_cell": {"Ge": 17, "In": 12, "Se": 71}, "density_g_per_cm3": 4.601, "youngs_modulus_gpa": 19.285, "mean_coordination": 2.78, "mean_bond_length_angstrom": 2.479, "formation_energy_ev_per_atom": -0.256, "bulk_modulus_gpa": 15.778, "shear_modulus_gpa": 7.438, "failures": [], "structure_from_the_learned_potential": {"cubic_cell_side_angstrom": 14.31, "positions_angstrom": {"Ge": [[1.282, 3.617, 1.232], [0.172, 4.624, 4.491], [4.349, 12.913, 6.791], [12.288, 1.325, 9.27], [12.599, 12.964, 2.779], [0.449, 11.378, 1.417], [1.81, 9.614, 13.673], [11.583, 3.801, 6.712], [10.524, 6.74, 12.383], [6.713, 13.93, 13.526], [9.4, 13.868, 1.822], [4.582, 5.033, 4.837], [1.602, 8.938, 7.698], [4.063, 8.023, 9.388], [13.099, 9.263, 6.393], [3.799, 0.148, 9.409], [6.932, 6.657, 11.005]], "In": [[0.558, 13.511, 10.827], [13.785, 5.844, 13.552], [5.105, 1.984, 5.702], [5.333, 11.068, 13.86], [7.85, 4.333, 5.413], [11.208, 6.502, 4.204], [6.827, 12.489, 3.512], [11.562, 12.179, 8.636], [0.163, 2.767, 12.062], [6.456, 3.077, 9.309], [12.675, 9.592, 11.683], [10.121, 10.625, 4.65]], "Se": [[12.494, 8.803, 4.179], [11.715, 7.261, 0.034], [13.606, 4.992, 11.118], [9.438, 4.058, 0.138], [6.478, 12.255, 11.906], [3.911, 9.246, 12.763], [0.66, 13.236, 2.835], [3.075, 13.39, 11.372], [9.378, 10.517, 11.056], [0.53, 8.269, 12.242], [12.422, 11.072, 1.331], [8.505, 8.572, 4.538], [10.247, 4.347, 12.294], [2.601, 9.876, 9.626], [9.613, 3.558, 3.697], [5.95, 1.702, 12.695], [9.034, 14.281, 13.846], [1.575, 9.319, 1.716], [3.392, 7.44, 7.179], [10.741, 2.149, 5.184], [5.064, 5.64, 12.121], [7.401, 2.218, 6.981], [13.463, 3.241, 0.263], [8.302, 7.574, 12.746], [2.753, 1.959, 0.396], [2.737, 2.7, 12.484], [9.377, 7.472, 2.663], [11.066, 3.323, 8.99], [4.751, 10.6, 6.178], [6.383, 5.814, 1.753], [3.88, 2.523, 9.463], [0.768, 10.606, 6.224], [13.724, 11.347, 9.849], [1.558, 2.986, 3.513], [13.945, 7.616, 7.879], [7.072, 4.21, 0.155], [13.95, 3.969, 6.721], [1.735, 5.824, 0.554], [6.198, 8.745, 10.055], [7.744, 1.806, 11.185], [3.529, 5.908, 10.366], [11.417, 7.654, 10.407], [5.376, 7.587, 0.595], [3.246, 6.438, 3.421], [6.935, 10.445, 7.021], [7.712, 5.382, 9.232], [9.14, 11.524, 2.145], [5.298, 13.219, 1.004], [11.558, 0.553, 1.887], [3.446, 3.812, 6.519], [1.385, 6.71, 4.77], [11.428, 0.321, 11.298], [13.316, 0.265, 12.689], [1.331, 11.934, 13.605], [12.037, 0.041, 7.338], [11.044, 9.955, 7.355], [12.724, 4.826, 3.013], [5.713, 3.359, 3.568], [10.324, 5.809, 6.56], [10.824, 10.985, 12.84], [6.334, 6.363, 5.734], [5.459, 10.24, 3.325], [4.53, 13.97, 4.689], [0.322, 1.558, 9.521], [11.958, 12.431, 4.938], [6.667, 9.474, 1.325], [8.088, 12.199, 5.949], [9.242, 12.439, 9.743], [7.897, 0.549, 3.297], [5.819, 13.532, 8.54], [2.308, 13.726, 7.652]]}}, "structure_relaxed_by_dft": {"cubic_cell_side_angstrom": 14.368, "positions_angstrom": {"Ge": [[1.11, 3.533, 1.204], [0.023, 4.548, 4.5], [4.408, 12.956, 6.891], [12.41, 1.367, 9.333], [12.675, 12.975, 2.821], [0.485, 11.39, 1.418], [1.894, 9.691, 13.682], [11.502, 3.776, 6.78], [10.488, 6.907, 12.456], [6.901, 13.885, 13.616], [9.475, 13.901, 1.888], [4.534, 4.902, 4.798], [1.569, 8.986, 7.733], [4.09, 8.123, 9.345], [13.096, 9.334, 6.482], [3.915, 0.231, 9.48], [6.938, 6.764, 11.071]], "In": [[0.672, 13.635, 10.827], [13.805, 5.982, 13.585], [5.214, 1.905, 5.755], [5.467, 10.973, 14.039], [7.882, 4.392, 5.374], [11.196, 6.587, 4.308], [6.875, 12.42, 3.498], [11.723, 12.245, 8.736], [0.15, 2.894, 12.053], [6.559, 3.202, 9.334], [12.755, 9.671, 11.871], [10.154, 10.623, 4.61]], "Se": [[12.514, 8.841, 4.243], [11.775, 7.512, 14.343], [13.729, 5.179, 11.105], [9.545, 4.272, 0.179], [6.935, 12.012, 12.139], [3.97, 9.368, 12.709], [0.686, 13.22, 2.887], [3.184, 13.55, 11.467], [9.429, 10.703, 11.231], [0.58, 8.308, 12.286], [12.509, 11.063, 1.375], [8.455, 8.616, 4.515], [10.365, 4.506, 12.389], [2.588, 9.949, 9.643], [9.649, 3.448, 3.663], [5.84, 1.181, 12.269], [9.066, 0.295, 14.045], [1.646, 9.329, 1.66], [3.351, 7.491, 7.165], [10.751, 2.1, 5.23], [5.039, 5.73, 12.103], [7.495, 2.298, 7.019], [13.352, 3.387, 0.149], [8.259, 7.679, 12.872], [2.561, 1.854, 0.343], [2.75, 2.887, 12.618], [9.308, 7.355, 2.732], [11.1, 3.324, 9.086], [4.77, 10.639, 6.338], [6.245, 5.605, 1.612], [3.997, 2.61, 9.565], [0.7, 10.673, 6.283], [13.851, 11.416, 9.998], [1.354, 2.886, 3.483], [13.956, 7.679, 7.949], [7.165, 4.188, 14.354], [13.873, 3.998, 6.748], [1.77, 5.704, 0.493], [6.254, 8.814, 10.003], [7.818, 1.775, 11.17], [3.646, 5.948, 10.221], [11.245, 7.981, 10.47], [5.31, 7.519, 0.612], [3.105, 6.277, 3.376], [6.991, 10.479, 7.086], [7.876, 5.464, 9.376], [9.182, 11.537, 2.036], [5.379, 13.237, 0.977], [11.655, 0.508, 1.893], [3.417, 3.667, 6.476], [1.27, 6.616, 4.726], [11.598, 0.404, 11.402], [13.536, 0.325, 12.74], [1.32, 11.991, 13.648], [12.166, 0.052, 7.417], [11.045, 10.072, 7.407], [12.616, 4.855, 3.031], [5.752, 3.251, 3.565], [10.206, 5.774, 6.608], [10.95, 11.216, 12.97], [6.241, 6.38, 5.556], [5.399, 10.229, 3.373], [4.627, 13.939, 4.748], [0.391, 1.669, 9.546], [11.932, 12.502, 4.954], [6.634, 9.343, 1.467], [8.137, 12.196, 5.926], [9.318, 12.509, 9.756], [8.003, 0.429, 3.451], [5.912, 13.628, 8.599], [2.392, 13.897, 7.735]]}}, "run_times": ["melt and quench on a learned NEP in LAMMPS, and an anneal on PET-MAD-S 1.6, 6 runs (100 atoms): 665 to 951 s each on 4 vCPUs (Intel Xeon).", "r²SCAN+rVV10 relaxation in VASP, 6 runs (100 atoms): 235 to 1,206 s each on 16 vCPUs (AMD EPYC, Intel Xeon).", "r²SCAN response to a field in VASP, with no result, 2 runs: 73 to 116 s each on 16 vCPUs (AMD EPYC).", "r²SCAN+rVV10 elastic constants in VASP, 6 runs (100 atoms): 610 to 1,452 s each on 16 vCPUs (AMD EPYC, Intel Xeon).", "HSE06 levels in VASP, 4 runs (100 atoms): 136 to 367 s each on 16 vCPUs (AMD EPYC, Intel Xeon).", "r²SCAN optical spectrum in VASP, 4 runs (100 atoms): 338 to 941 s each on 16 vCPUs (AMD EPYC, Intel Xeon).", "r²SCAN response to a field in VASP, 2 runs (100 atoms): 1,330 to 2,140 s each on 16 vCPUs (AMD EPYC, Intel Xeon).", "r²SCAN+rVV10 force constants in VASP, 2 runs (100 atoms): 375 to 732 s each on 16 vCPUs (AMD EPYC, Intel Xeon)."]}